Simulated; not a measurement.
{"formula": "Cd3BeSe4", "space_group": "P-43m", "property": "shifts of the vibrations at Γ with pressure", "method": {"name": "harmonic modes at Γ, from force constants by displacements in r²SCAN+rVV10, in cells with 2% less and more volume, with the shape and atoms relaxed", "program": "The DFT code, with our own scripts for the modes and their slopes", "known_error": "In our tests on 14 insulators without moments, half of 62 measured slopes, all under 10 cm⁻¹ per GPa, were met within 0.4, and nine in ten within 1.1."}, "notes": ["A Grüneisen parameter is −d ln ν/d ln V, and a slope is that times the frequency over the bulk modulus, both at zero pressure and 0 K.", "Under 50 cm⁻¹ neither a Grüneisen parameter nor a slope counts as a value, since a small error in the forces can change them much.", "In our tests, two codes' Grüneisen parameters differed by up to 0.15 for lines above 170 cm⁻¹, and mostly by up to 0.4 for those from 90 to 150, and none under 90 was compared. For a line near 90 cm⁻¹ that pressure softens fast, they were −5.9 and −4.4.", "Polar modes are taken at their transverse frequencies.", "The remaining notes are on the crystal's structure and ground state.", "The gap in r²SCAN+rVV10 is typically 20 to 30% too narrow, by our tests."], "values": {"highest_mode_slope_cm-1_per_GPa": 13.7, "highest_mode_gruneisen_parameter": 1.93, "least_gruneisen_parameter_of_modes_from_50_cm-1": -1.2, "modes": [{"frequency_cm-1": 42, "symmetry": "T1", "allowed_in": "neither Raman nor infrared", "gruneisen_parameter": null, "slope_cm-1_per_GPa": null, "kinetic_energy_and_motion": "Cd 69%, Se 31%"}, {"frequency_cm-1": 69, "symmetry": "T2", "allowed_in": "Raman and infrared", "gruneisen_parameter": -1.2, "slope_cm-1_per_GPa": -1.4, "kinetic_energy_and_motion": "Cd 64%, Se 33%"}, {"frequency_cm-1": 167, "symmetry": "T2", "allowed_in": "Raman and infrared", "gruneisen_parameter": 1.6, "slope_cm-1_per_GPa": 4.5, "kinetic_energy_and_motion": "Cd 60%, Se 40%; stretches Cd–Se"}, {"frequency_cm-1": 177, "symmetry": "T2", "allowed_in": "Raman and infrared", "gruneisen_parameter": 1.54, "slope_cm-1_per_GPa": 4.6, "kinetic_energy_and_motion": "Se 76%, Cd 24%; bends BeSe₄ groups"}, {"frequency_cm-1": 185, "symmetry": "E", "allowed_in": "Raman", "gruneisen_parameter": 1.22, "slope_cm-1_per_GPa": 3.8, "kinetic_energy_and_motion": "Se 100%; bends BeSe₄ groups"}, {"frequency_cm-1": 188, "symmetry": "A1", "allowed_in": "Raman", "gruneisen_parameter": 1.45, "slope_cm-1_per_GPa": 4.6, "kinetic_energy_and_motion": "Se 100%; stretches Be–Se symmetrically"}, {"frequency_cm-1": 195, "symmetry": "T1", "allowed_in": "neither Raman nor infrared", "gruneisen_parameter": 1.72, "slope_cm-1_per_GPa": 5.6, "kinetic_energy_and_motion": "Se 69%, Cd 31%; turns BeSe₄ groups"}, {"frequency_cm-1": 425, "symmetry": "T2", "allowed_in": "Raman and infrared", "gruneisen_parameter": 1.93, "slope_cm-1_per_GPa": 13.7, "kinetic_energy_and_motion": "Be 95%; stretches Be–Se antisymmetrically"}], "bulk_modulus_GPa": 60}, "structure": {"cell": {"a": 5.855}, "sites": [["Cd", "3c", 0, 0.5, 0.5], ["Be", "1a", 0, 0, 0], ["Se", "4e", 0.2238, 0.2238, 0.2238]], "relaxed_in": "r²SCAN+rVV10", "starting_structure": "a calculated one from the Alexandria database"}, "ground_state": {"method": "r²SCAN+rVV10", "program": "dft", "energy_above_hull_meV_per_atom": 37, "magnetic_order": "none"}, "notes_on_the_results": {"notes": ["A separate calculation of its harmonic spectrum, by frozen waves, found no imaginary mode at its own wavevectors."]}, "run_times": {"this_property": ["r²SCAN+rVV10 relaxation in a fixed cell, 3 runs (8 atoms, 256 k-points): from 21 s (1 step) to 29 s (2 steps) on 4 vCPUs (AMD EPYC), summing to 71 s.", "r²SCAN+rVV10 finite-difference Γ-point phonons with their ground state, 2 runs (8 atoms, 5×5×5 k-mesh): 24 to 26 s each on 16 vCPUs (AMD EPYC).", "r²SCAN+rVV10 finite-difference Γ-point phonons with their ground state (8 atoms, 5×5×5 k-mesh): 35 s on 16 vCPUs (AMD EPYC).", "Together these used 27 vCPU-minutes."]}}